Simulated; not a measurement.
{"formula": "Sc4OsGa3", "space_group": "P4/mmm", "property": "electric field gradients and quadrupole couplings", "method": {"name": "r²SCAN", "program": "dft", "known_error": "These runs use's own PAW data, which differ from the ground state's."}, "notes": ["The gradients are for atoms at rest. Vzz is the tensor's principal value of largest size. A coupling is the size of eQVzz/h, for the isotope's tabulated quadrupole moment Q (Stone, IAEA, INDC(NDS)-0833, 2021). A site's number counts its element's sites in the structure's order.", "Spin–orbit coupling is left out, which can move the gradients at and beside Os. In our tests it moved some heavy elements' by next to nothing, and Bi's in Bi₂Se₃ by over half.", "We haven't compared a gradient at Os with measurement, so the known error doesn't cover it."], "caution": "Some of these results are doubtful; see the notes after them.", "values": {"sites": {"Sc1": {"Vzz_1e21_V_per_m2": 1.1, "asymmetry": 0.0, "isotope": "45Sc", "quadrupole_coupling_size_MHz": 5.86, "highest_NQR_line_MHz": 1.26}, "Sc2": {"Vzz_1e21_V_per_m2": 0.05, "asymmetry": 0.0, "isotope": "45Sc", "quadrupole_coupling_size_MHz": 0.277, "highest_NQR_line_MHz": 0.059}, "Os": {"Vzz_1e21_V_per_m2": 10.5, "asymmetry": 0.0, "Vzz_axis": "along c", "isotope": "189Os", "quadrupole_coupling_size_MHz": 219, "highest_NQR_line_MHz": 109}, "Ga1": {"Vzz_1e21_V_per_m2": -2.63, "asymmetry": 0.0, "isotope": "69Ga", "quadrupole_coupling_size_MHz": 10.9, "highest_NQR_line_MHz": 5.44}, "Ga2": {"Vzz_1e21_V_per_m2": -1.34, "asymmetry": 0.0, "isotope": "69Ga", "quadrupole_coupling_size_MHz": 5.53, "highest_NQR_line_MHz": 2.76}}}, "structure": {"cell": {"a": 3.296, "c": 13.341}, "sites": [["Sc", "2g", 0, 0, 0.1129], ["Sc", "2g", 0, 0, 0.3692], ["Os", "1c", 0.5, 0.5, 0], ["Ga", "1d", 0.5, 0.5, 0.5], ["Ga", "2h", 0.5, 0.5, 0.2388]], "relaxed_in": "r²SCAN", "starting_structure": "a calculated one from the Alexandria database"}, "ground_state": {"method": "r²SCAN", "program": "dft", "energy_above_hull_meV_per_atom": 10, "magnetic_order": "none"}, "notes_on_the_results": {"notes": ["By Löwdin's projections in the DFT code, Os's d orbitals hold 7.15 electrons, and dxy + dx²−y² − (dxz + dyz)/2 − dz² is +0.01, with z along the axis of Vzz. These counts move charge from anions to cations, so they compare only between sites with like neighbours, and to about 0.03 electron. A positive imbalance makes Vzz more positive, but uneven p orbitals, which aren't counted, often outweigh it.", "At Sc1, Sc2, Ga1 and Ga2, a coarser mesh of k-points may change the gradient by up to a quarter, or by 0.04 × 10²¹ V/m² where it is small."]}, "run_times": {"this_property": ["r²SCAN single point with electric field gradients (8 atoms, 2,704 k-points): 1.8 min on 4 vCPUs (Intel Xeon).", "r²SCAN single point with electric field gradients on a coarser k-mesh as a check (8 atoms, 1,350 k-points): 19 s on 4 vCPUs (Intel Xeon).", "r²SCAN single point (8 atoms, 676 k-points): 43 s on 4 vCPUs (Intel Xeon).", "Together these used 11 vCPU-minutes."]}}